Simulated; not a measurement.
{"material": "Tl(0001) on LaB₆(111) (calcium hexaboride structure)", "family": "metal films on borides", "design": {"metal": "Tl(0001)", "substrate": "LaB6(111)"}, "interface": "Tl(0001) on LaB₆(111) (calcium hexaboride structure)", "metal_structure": "hcp", "model": "A clean film on a clean face, at 0 K. It is strained to a common cell with at least six of its atoms to a layer, and never to a smaller one or a multiple of that, even where the two lattices match, so it usually meets the face at many different sites. The work of adhesion is the work to part them, or twice the metal's surface energy if that is less. The contact angle follows from it by the Young–Dupré equation.", "method": "r²SCAN+rVV10 with PAW at 450 eV, in the DFT code. The learned potential PET-MAD searched for the face's reconstruction and the film's placing, and DFT relaxed the lowest that it found, with the ceramic's lower half held and the film's outer layers rigid. There is no dipole correction. Each material's crystal and surface energy, and an insulator's band edges, were calculated once beforehand, and aren't among this design's timed runs.", "check_against_measurements": {"summary": "The work of adhesion was compared with published wetting, mostly read at second hand (Samsonov 1973, Passerone 2006 and 2007, and others). Nearly all is of liquid drops, whose works were divided by 0.78, the median ratio of the liquids' measured tensions to the calculated surface energies. On 18 pairs, changes were 1.21 J/m² off, against 1.36 for predicting none. All 18 were calculated to wet fully, though 13 were measured at over 90°, perhaps on oxidised faces. Each value is then twice the metal's surface energy, whatever the substrate. With one disputed pair, Cu on TiB₂, the method is no better than predicting no change. The height is unchecked. Those pairs are all on TiB₂, ZrB₂ and HfB₂, so the other borides are unchecked, as are films of Sb, Bi and compounds.", "properties": {"work of adhesion": {"bar": "missed, with an error in a change of 1.21 J/m² where at most 0.45 was allowed, and 55% of signs right where 80% were needed", "least_change_taken_as_resolved": "1.3 J/m²"}}}, "warnings": ["To fit the cell, the film is strained by over 7% in one direction, far more than a thick film would hold. The work to part is that strained film's, while the metal's surface energy, which sets the contact angle and caps the work of adhesion, is the unstrained one."], "work_of_adhesion_J_per_m2": 0.86, "work_to_part_J_per_m2": 0.86, "work_to_part_before_sides_relax_J_per_m2": 0.93, "work_to_part_by_PET_MAD_J_per_m2": 0.54, "given_back_as_sides_relax_J_per_m2": {"film": 0.04, "ceramic": 0.03}, "contact_angle_degrees": 33, "metal_surface_energy_J_per_m2": 0.47, "ceramic_surface_energy_mean_of_both_faces_J_per_m2": 1.83, "first_layer_above_highest_ceramic_atom_angstrom": 2.55, "first_layer_to_nearest_ceramic_atom": {"Tl–B": {"least_angstrom": 2.61, "mean_angstrom": 2.89, "film_atoms": 14, "film_atoms_near_the_least": 9, "near_means_within_angstrom": 0.35}, "Tl–La": {"least_angstrom": 3.45, "mean_angstrom": 3.7, "film_atoms": 14, "film_atoms_near_the_least": 10, "near_means_within_angstrom": 0.35}}, "in_the_top_angstrom_of_a_cell_of_the_bare_face": "6 B and 1 La", "area_angstrom2": 148.9, "film_principal_strains": [0.0762, -0.0624], "angle_as_laid_between_film_shortest_in_plane_bond_and_face_shortest_repeat_degrees": 23.4, "k_mesh": [4, 1, 1], "crystals": ["LaB₆ is indexed in Pm-3m, with a = 4.147 Å, as DFT relaxed it. It started from the Crystallography Open Database's entry 2104747, which PET-MAD relaxed first."], "structure_relaxed_by_PET_MAD": {"cell_angstrom": [[5.864, 0.0, 0.0], [2.932, 25.394, 0.0], [0.0, 0.0, 30.052]], "elements": ["B", "B", "B", "B", "B", "B", "B", "B", "B", "B", "B", "B", "B", "B", "B", "La", "La", "La", "La", "La", "B", "B", "B", "B", "B", "B", "B", "B", "B", "B", "B", "B", "B", "B", "B", "B", "B", "B", "B", "B", "B", "B", "B", "B", "B", "B", "B", "B", "B", "B", "La", "La", "La", "La", "La", "B", "B", "B", "B", "B", "B", "B", "B", "B", "B", "B", "B", "B", "B", "B", "B", "B", "B", "B", "B", "B", "B", "B", "B", "B", "B", "B", "B", "B", "B", "La", "La", "La", "La", "La", "B", "B", "B", "B", "B", "B", "B", "B", "B", "B", "B", "B", "B", "B", "B", "B", "B", "B", "B", "B", "B", "B", "B", "B", "B", "B", "B", "B", "B", "B", "La", "La", "La", "La", "La", "B", "B", "B", "B", "B", "B", "B", "B", "B", "B", "B", "B", "B", "B", "B", "Tl", "Tl", "Tl", "Tl", "Tl", "Tl", "Tl", "Tl", "Tl", "Tl", "Tl", "Tl", "Tl", "Tl", "Tl", "Tl", "Tl", "Tl", "Tl", "Tl", "Tl", "Tl", "Tl", "Tl", "Tl", "Tl", "Tl", "Tl", "Tl", "Tl", "Tl", "Tl", "Tl", "Tl", "Tl", "Tl", "Tl", "Tl", "Tl", "Tl", "Tl", "Tl", "Tl", "Tl", "Tl", "Tl", "Tl", "Tl", "Tl", "Tl", "Tl", "Tl", "Tl", "Tl", "Tl", "Tl"], "positions_angstrom": [[6.673, 19.849, 5.5], [3.741, 24.928, 5.5], [3.741, 4.613, 5.5], [6.673, 9.692, 5.5], [3.741, 14.77, 5.5], [2.933, 16.17, 5.501], [5.865, 21.248, 5.501], [5.865, 0.933, 5.501], [2.933, 6.012, 5.501], [5.865, 11.091, 5.501], [5.057, 19.848, 5.502], [7.989, 24.927, 5.502], [2.125, 4.612, 5.502], [5.057, 9.691, 5.502], [2.125, 14.77, 5.502], [5.864, 16.929, 5.956], [2.932, 22.008, 5.956], [2.932, 1.693, 5.956], [5.864, 6.772, 5.956], [2.932, 11.85, 5.956], [7.925, 19.126, 6.272], [4.993, 24.204, 6.272], [4.993, 3.889, 6.272], [2.061, 8.968, 6.272], [4.993, 14.047, 6.272], [2.932, 17.616, 6.272], [5.864, 22.694, 6.272], [5.864, 2.379, 6.272], [2.932, 7.458, 6.272], [5.864, 12.537, 6.272], [3.804, 19.126, 6.273], [6.736, 24.204, 6.273], [0.872, 3.889, 6.273], [3.804, 8.968, 6.273], [6.736, 14.047, 6.273], [3.814, 18.113, 7.732], [6.746, 23.192, 7.732], [0.881, 2.876, 7.732], [3.814, 7.955, 7.732], [6.746, 13.034, 7.732], [2.932, 19.64, 7.731], [5.864, 24.719, 7.731], [5.864, 4.404, 7.731], [2.932, 9.483, 7.731], [5.864, 14.561, 7.731], [7.914, 18.113, 7.731], [4.982, 23.192, 7.731], [4.982, 2.877, 7.731], [2.05, 7.955, 7.731], [4.982, 13.034, 7.731], [2.934, 15.234, 8.316], [5.866, 20.313, 8.316], [2.934, 25.392, 8.316], [2.934, 5.076, 8.316], [5.866, 10.155, 8.316], [4.984, 17.437, 8.723], [7.917, 22.516, 8.723], [2.052, 2.201, 8.723], [4.984, 7.28, 8.723], [2.052, 12.358, 8.723], [5.864, 15.913, 8.723], [2.932, 20.992, 8.723], [2.932, 0.677, 8.723], [5.864, 5.756, 8.723], [2.932, 10.834, 8.723], [6.744, 17.437, 8.723], [3.812, 22.516, 8.723], [3.812, 2.201, 8.723], [0.88, 7.28, 8.723], [3.812, 12.358, 8.723], [6.744, 16.422, 10.175], [3.811, 21.499, 10.176], [3.809, 1.183, 10.177], [0.878, 6.264, 10.178], [3.81, 11.344, 10.177], [5.866, 17.944, 10.176], [2.933, 23.02, 10.179], [2.932, 2.706, 10.181], [5.863, 7.787, 10.179], [2.933, 12.867, 10.175], [4.989, 16.423, 10.176], [7.92, 21.499, 10.177], [2.054, 1.183, 10.178], [4.988, 6.262, 10.179], [2.056, 11.343, 10.176], [2.94, 18.615, 10.66], [5.872, 23.691, 10.666], [5.869, 3.378, 10.664], [2.939, 8.458, 10.657], [5.871, 13.535, 10.652], [2.063, 15.744, 11.159], [4.993, 20.816, 11.163], [4.988, 0.499, 11.164], [2.059, 5.583, 11.167], [4.993, 10.665, 11.164], [5.868, 19.306, 11.164], [2.932, 24.382, 11.169], [2.931, 4.069, 11.174], [5.864, 9.152, 11.167], [2.934, 14.232, 11.16], [3.807, 15.744, 11.163], [6.739, 20.819, 11.167], [0.872, 0.501, 11.168], [3.805, 5.58, 11.17], [6.738, 10.664, 11.163], [6.73, 19.813, 12.641], [3.791, 24.894, 12.648], [3.792, 4.583, 12.652], [6.732, 9.664, 12.639], [3.799, 14.739, 12.635], [2.934, 16.236, 12.639], [5.862, 21.312, 12.64], [5.857, 1.001, 12.634], [2.93, 6.085, 12.637], [5.867, 11.162, 12.636], [4.998, 19.81, 12.634], [7.924, 24.89, 12.639], [2.061, 4.584, 12.646], [5.002, 9.666, 12.642], [2.068, 14.738, 12.628], [5.88, 16.916, 13.013], [2.942, 21.995, 13.014], [2.926, 1.686, 13.025], [5.863, 6.776, 13.022], [2.934, 11.862, 13.014], [7.976, 19.083, 13.427], [5.032, 24.16, 13.441], [5.035, 3.858, 13.451], [2.12, 8.954, 13.424], [5.051, 14.021, 13.412], [2.942, 17.674, 13.433], [5.866, 22.752, 13.436], [5.858, 2.443, 13.428], [2.928, 7.53, 13.424], [5.867, 12.604, 13.418], [3.752, 19.091, 13.431], [6.675, 24.174, 13.434], [0.809, 3.863, 13.43], [3.753, 8.945, 13.431], [6.685, 14.019, 13.424], [6.745, 21.69, 15.98], [9.881, 19.861, 16.049], [7.166, 18.072, 16.112], [6.435, 25.233, 16.069], [9.578, 23.523, 16.11], [11.839, 28.931, 16.08], [9.143, 27.052, 15.988], [8.157, 34.317, 16.001], [11.369, 32.457, 16.042], [8.708, 30.563, 16.08], [7.736, 37.982, 16.086], [10.881, 36.009, 16.14], [13.098, 41.613, 16.066], [10.442, 39.738, 15.992], [9.337, 21.541, 19.008], [6.616, 19.746, 19.013], [9.758, 17.927, 18.976], [8.93, 25.157, 19.032], [12.067, 23.336, 18.931], [8.516, 28.746, 18.921], [11.655, 26.956, 19.005], [10.817, 34.192, 18.965], [8.095, 32.388, 18.997], [11.24, 30.56, 19.023], [10.398, 37.86, 19.005], [13.55, 36.008, 18.981], [9.971, 41.478, 18.978], [13.111, 39.685, 18.99], [7.241, 21.849, 21.794], [10.382, 20.035, 21.794], [7.66, 18.221, 21.794], [6.822, 25.476, 21.794], [9.963, 23.662, 21.794], [12.267, 29.104, 21.794], [9.544, 27.29, 21.794], [8.707, 34.546, 21.794], [11.848, 32.732, 21.794], [9.126, 30.918, 21.794], [8.288, 38.173, 21.794], [11.43, 36.359, 21.794], [13.733, 41.801, 21.794], [11.011, 39.987, 21.794], [9.195, 21.849, 24.552], [6.473, 20.035, 24.552], [9.614, 18.221, 24.552], [8.776, 25.476, 24.552], [11.918, 23.662, 24.552], [8.358, 29.104, 24.552], [11.499, 27.29, 24.552], [10.662, 34.546, 24.552], [7.939, 32.732, 24.552], [11.08, 30.918, 24.552], [10.243, 38.173, 24.552], [13.384, 36.359, 24.552], [9.824, 41.801, 24.552], [12.965, 39.987, 24.552]]}, "structure_relaxed_by_DFT": {"cell_angstrom": [[5.864, 0.0, 0.0], [2.932, 25.394, 0.0], [0.0, 0.0, 30.052]], "elements": ["B", "B", "B", "B", "B", "B", "B", "B", "B", "B", "B", "B", "B", "B", "B", "La", "La", "La", "La", "La", "B", "B", "B", "B", "B", "B", "B", "B", "B", "B", "B", "B", "B", "B", "B", "B", "B", "B", "B", "B", "B", "B", "B", "B", "B", "B", "B", "B", "B", "B", "La", "La", "La", "La", "La", "B", "B", "B", "B", "B", "B", "B", "B", "B", "B", "B", "B", "B", "B", "B", "B", "B", "B", "B", "B", "B", "B", "B", "B", "B", "B", "B", "B", "B", "B", "La", "La", "La", "La", "La", "B", "B", "B", "B", "B", "B", "B", "B", "B", "B", "B", "B", "B", "B", "B", "B", "B", "B", "B", "B", "B", "B", "B", "B", "B", "B", "B", "B", "B", "B", "La", "La", "La", "La", "La", "B", "B", "B", "B", "B", "B", "B", "B", "B", "B", "B", "B", "B", "B", "B", "Tl", "Tl", "Tl", "Tl", "Tl", "Tl", "Tl", "Tl", "Tl", "Tl", "Tl", "Tl", "Tl", "Tl", "Tl", "Tl", "Tl", "Tl", "Tl", "Tl", "Tl", "Tl", "Tl", "Tl", "Tl", "Tl", "Tl", "Tl", "Tl", "Tl", "Tl", "Tl", "Tl", "Tl", "Tl", "Tl", "Tl", "Tl", "Tl", "Tl", "Tl", "Tl", "Tl", "Tl", "Tl", "Tl", "Tl", "Tl", "Tl", "Tl", "Tl", "Tl", "Tl", "Tl", "Tl", "Tl"], "positions_angstrom": [[6.673, 19.849, 5.5], [3.741, 24.928, 5.5], [3.741, 4.613, 5.5], [6.673, 9.692, 5.5], [3.741, 14.77, 5.5], [2.933, 16.17, 5.501], [5.865, 21.248, 5.501], [5.865, 0.933, 5.501], [2.933, 6.012, 5.501], [5.865, 11.091, 5.501], [5.057, 19.848, 5.502], [7.989, 24.927, 5.502], [2.125, 4.612, 5.502], [5.057, 9.691, 5.502], [2.125, 14.77, 5.502], [5.864, 16.929, 5.956], [2.932, 22.008, 5.956], [2.932, 1.693, 5.956], [5.864, 6.772, 5.956], [2.932, 11.85, 5.956], [7.925, 19.126, 6.272], [4.993, 24.204, 6.272], [4.993, 3.889, 6.272], [2.061, 8.968, 6.272], [4.993, 14.047, 6.272], [2.932, 17.616, 6.272], [5.864, 22.694, 6.272], [5.864, 2.379, 6.272], [2.932, 7.458, 6.272], [5.864, 12.537, 6.272], [3.804, 19.126, 6.273], [6.736, 24.204, 6.273], [0.872, 3.889, 6.273], [3.804, 8.968, 6.273], [6.736, 14.047, 6.273], [3.814, 18.113, 7.732], [6.746, 23.192, 7.732], [0.881, 2.876, 7.732], [3.814, 7.955, 7.732], [6.746, 13.034, 7.732], [2.932, 19.64, 7.731], [5.864, 24.719, 7.731], [5.864, 4.404, 7.731], [2.932, 9.483, 7.731], [5.864, 14.561, 7.731], [7.914, 18.113, 7.731], [4.982, 23.192, 7.731], [4.982, 2.877, 7.731], [2.05, 7.955, 7.731], [4.982, 13.034, 7.731], [2.934, 15.234, 8.316], [5.866, 20.313, 8.316], [2.934, 25.392, 8.316], [2.934, 5.076, 8.316], [5.866, 10.155, 8.316], [4.984, 17.437, 8.723], [7.917, 22.516, 8.723], [2.052, 2.201, 8.723], [4.984, 7.28, 8.723], [2.052, 12.358, 8.723], [5.864, 15.913, 8.723], [2.932, 20.992, 8.723], [2.932, 0.677, 8.723], [5.864, 5.756, 8.723], [2.932, 10.834, 8.723], [6.744, 17.437, 8.723], [3.812, 22.516, 8.723], [3.812, 2.201, 8.723], [0.88, 7.28, 8.723], [3.812, 12.358, 8.723], [6.75, 16.418, 10.163], [3.817, 21.496, 10.163], [3.815, 1.182, 10.165], [0.883, 6.261, 10.166], [3.816, 11.34, 10.164], [5.867, 17.949, 10.164], [2.933, 23.026, 10.168], [2.931, 2.711, 10.171], [5.865, 7.79, 10.168], [2.935, 12.87, 10.164], [4.984, 16.42, 10.167], [7.915, 21.497, 10.167], [2.049, 1.181, 10.167], [4.98, 6.261, 10.167], [2.05, 11.341, 10.166], [2.936, 18.616, 10.602], [5.865, 23.692, 10.607], [5.864, 3.378, 10.606], [2.935, 8.459, 10.602], [5.869, 13.539, 10.595], [2.054, 15.748, 11.15], [4.985, 20.822, 11.149], [4.981, 0.506, 11.152], [2.049, 5.587, 11.154], [4.984, 10.668, 11.152], [5.868, 19.295, 11.152], [2.93, 24.372, 11.159], [2.929, 4.059, 11.165], [5.864, 9.138, 11.16], [2.937, 14.218, 11.151], [3.818, 15.748, 11.156], [6.749, 20.82, 11.155], [0.881, 0.505, 11.156], [3.811, 5.59, 11.158], [6.746, 10.672, 11.157], [6.736, 19.808, 12.616], [3.799, 24.887, 12.621], [3.802, 4.58, 12.621], [6.74, 9.659, 12.614], [3.809, 14.734, 12.613], [2.933, 16.247, 12.612], [5.862, 21.324, 12.606], [5.858, 1.014, 12.603], [2.927, 6.1, 12.608], [5.863, 11.174, 12.611], [4.986, 19.804, 12.599], [7.912, 24.889, 12.61], [2.051, 4.584, 12.619], [4.987, 9.66, 12.611], [2.058, 14.73, 12.598], [5.878, 16.93, 12.953], [2.939, 21.999, 12.958], [2.927, 1.689, 12.974], [5.865, 6.776, 12.966], [2.94, 11.862, 12.954], [7.97, 19.086, 13.436], [5.024, 24.157, 13.449], [5.032, 3.862, 13.447], [2.115, 8.964, 13.442], [5.052, 14.031, 13.428], [2.943, 17.667, 13.443], [5.871, 22.742, 13.448], [5.863, 2.437, 13.442], [2.926, 7.525, 13.441], [5.866, 12.598, 13.434], [3.756, 19.096, 13.441], [6.676, 24.178, 13.438], [0.814, 3.866, 13.434], [3.758, 8.946, 13.445], [6.696, 14.02, 13.444], [6.754, 21.706, 15.893], [9.914, 19.843, 15.948], [7.208, 18.077, 16.079], [6.449, 25.23, 15.992], [9.561, 23.542, 16.074], [11.835, 28.968, 16.073], [9.159, 27.061, 15.916], [8.164, 34.413, 15.931], [11.404, 32.442, 15.985], [8.74, 30.559, 16.036], [7.806, 37.947, 16.054], [10.934, 36.01, 16.072], [13.154, 41.599, 16.015], [10.456, 39.804, 15.927], [9.297, 21.605, 18.849], [6.545, 19.822, 18.84], [9.715, 17.989, 18.78], [8.887, 25.209, 18.875], [12.031, 23.388, 18.741], [8.498, 28.784, 18.76], [11.646, 27.003, 18.838], [10.793, 34.235, 18.79], [8.114, 32.438, 18.797], [11.223, 30.612, 18.905], [10.392, 37.909, 18.8], [13.539, 36.056, 18.885], [9.938, 41.546, 18.858], [13.052, 39.753, 18.825], [7.225, 21.79, 21.56], [10.366, 19.976, 21.56], [7.644, 18.162, 21.56], [6.806, 25.418, 21.56], [9.948, 23.604, 21.56], [12.251, 29.045, 21.56], [9.529, 27.232, 21.56], [8.691, 34.487, 21.56], [11.832, 32.673, 21.56], [9.11, 30.859, 21.56], [8.272, 38.115, 21.56], [11.414, 36.301, 21.56], [13.718, 41.742, 21.56], [10.995, 39.928, 21.56], [9.18, 21.79, 24.318], [6.457, 19.976, 24.318], [9.598, 18.162, 24.318], [8.761, 25.418, 24.318], [11.902, 23.604, 24.318], [8.342, 29.045, 24.318], [11.483, 27.232, 24.318], [10.646, 34.487, 24.318], [7.923, 32.673, 24.318], [11.064, 30.859, 24.318], [10.227, 38.115, 24.318], [13.368, 36.301, 24.318], [9.808, 41.742, 24.318], [12.95, 39.928, 24.318]]}, "run_times": ["search of a film's placings with PET-MAD (196 atoms): 80 s on 16 vCPUs (Intel Xeon).", "r²SCAN+rVV10 relaxation of a slab, 5 runs (56 to 196 atoms): 93 to 739 s each on 16 vCPUs (AMD EPYC, Intel Xeon)."]}